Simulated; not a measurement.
{"formula": "Ba4TiBi4", "space_group": "P-43n", "property": "Bader charges", "method": {"name": "r²SCAN+rVV10, with Bader's analysis of the density", "program": "our DFT code", "known_error": "In our tests on over 100 crystals, our DFT code's and VASP's mean charges of an element differed by 0.01 e in the median, and by about 0.3 e at most, in perchlorates, where our DFT code's match a calculation with all the electrons."}, "notes": ["A Bader charge is not an oxidation state: in a salt it's usually smaller, and in an alloy it also counts how the atoms share the space.", "Our own script averages the atoms' charges, and gives any maximum of the density on a bond between two like atoms of a non-metal or metalloid to those atoms.", "The values leave out spin–orbit coupling.", "The remaining notes are on the crystal's structure and ground state.", "Without spin–orbit coupling, the gap in r²SCAN+rVV10 of a compound of Pb, Bi or Po can be far wider than the real one, as it is in PbTe and Bi₂Te₃.", "With spin–orbit coupling a gap in r²SCAN+rVV10 is usually too narrow, so it needn't be nearer the real one than the gap without."], "caution": "The crystal's structure or ground state is in some doubt; see the notes after the results.", "values": {"mean_charges_e": {"Ba": 1.3, "Ti": 1.21, "Bi": -1.6}, "mean_basin_volumes_Å3": {"Ba": 32.3, "Ti": 13.8, "Bi": 58.6}}, "structure": {"cell": {"a": 14.449}, "sites": [["Ba", "8e", 0.1452, 0.1452, 0.1452], ["Ba", "24i", 0.0974, 0.3546, 0.8639], ["Ti", "2a", 0, 0, 0], ["Ti", "6c", 0.25, 0.5, 0], ["Bi", "8e", 0.3909, 0.3909, 0.3909], ["Bi", "24i", 0.1084, 0.355, 0.6142]], "relaxed_in": "r²SCAN+rVV10", "starting_structure": "a guess, made by putting other elements into another crystal's structure, and relaxing or resizing it with learned potentials"}, "ground_state": {"method": "r²SCAN+rVV10", "program": "our DFT code", "energy_above_hull_meV_per_atom": 5, "magnetic_order": "none"}, "notes_on_the_results": {"notes": ["The remaining notes are on the crystal's structure and ground state.", "The ground state's band edges weren't searched for again with spin–orbit coupling, so its gap with that may be too wide."]}, "run_times": {"this_property": ["Our DFT code, r²SCAN+rVV10 single point with Bader charges (72 atoms, 3×3×3 k-mesh): 4.7 min on 16 vCPUs (Intel Xeon)."]}}